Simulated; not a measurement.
{"formula": "MnSiO3", "space_group": "Pbcn", "property": "surface energy and band edges", "of": {"face": "(1 1 0)", "termination": "O, with Mn at 0.45 Å beneath it as cut"}, "method": {"name": "r²SCAN+U (U = 1.7 eV on Mn) on a slab, with HSE06 for the band edges that are marked so", "program": "dft", "known_error": "Magnets with a gap are untested, and on ten faces of other crystals ionisation energies were on average 0.8 eV too low in r²SCAN and 0.4 eV off in HSE06, and up to 1.7 and 1.1 too low. No slab in those tests had a U."}, "notes": ["The slab was started in the crystal's magnetic order, and no other was tried at the face.", "The band edges are the crystal's own, and leave out the face's states in the gap.", "The moments are sizes, for each element's outermost atoms, however deep those lie. Each is within a sphere whose radius is about 0.4 of its atom's shortest bond, so a change in that bond at the face changes the value by that alone.", "The cut breaks 16.9 Mn–O (2.15 to 2.28 Å) bonds per nm², for the two new faces together.", "With a U, the d or f electrons at a face may have several states, and no other was sought.", "The slab is bare and stoichiometric. A learned potential (PET-OMat) chose its cut and starting positions, from which r²SCAN+U relaxed it, with its middle held. A reconstruction may have been missed.", "The remaining notes are on the crystal's structure and ground state.", "In our tests on oxides of divalent Mn or Ni, the gap in r²SCAN with a U was mostly too narrow, by up to 1.8 eV.", "r²SCAN+U can choose the wrong magnetic order, or give one to a crystal that really has none."], "caution": "The crystal's structure or ground state is in some doubt; see the notes after the results.", "structure": {"cell": {"a": 9.442, "b": 9.155, "c": 5.395}, "sites": [["Mn", "4c", 0, 0.1007, 0.25], ["Mn", "4c", 0, 0.7361, 0.25], ["Si", "8d", 0.2057, 0.4127, 0.0856], ["O", "8d", 0.123, 0.0914, 0.587], ["O", "8d", 0.1271, 0.258, 0.0656], ["O", "8d", 0.1504, 0.4969, 0.8308]], "relaxed_in": "r²SCAN+U (U = 1.7 eV on Mn)", "starting_structure": "a calculated one from the Alexandria database", "slab": {"atoms": 120, "thickness_A": 19.7, "surface_cell": {"a": 5.39, "b": 13.15, "gamma": 90.0}}}, "values": {"surface_energy_J_per_m2": 0.87, "ionisation_energy_eV": 6.25, "electron_affinity_eV": 3.08, "ionisation_energy_hse06_eV": 6.91, "electron_affinity_hse06_eV": 2.73, "gap_at_face_eV": 2.96, "filled_surface_states_above_valence_top_eV": 0.21, "tensile_surface_stress_averaged_over_directions_N_per_m": 2.0, "outer_atoms_move_out_from_slab_middle_A": {"O": -0.01}, "moment_within_spheres_of_topmost_atoms_μB": {"Mn": 4.03}, "their_moment_within_spheres_in_the_crystal_μB": {"Mn": 4.23}}, "ground_state": {"method": "r²SCAN+U", "program": "dft", "energy_above_hull_meV_per_atom": 6, "magnetic_order": "antiferromagnetic"}, "notes_on_the_results": {"notes": ["The remaining notes are on the crystal's structure and ground state.", "The crystal lies 6 meV per atom above another structure of this formula, a measured one (COD 1544673) in space group P-1."]}, "run_times": {"this_property": ["The learned potential PET-OMat, first guess at the structure, which DFT may not use (40 atoms): 17 s on 4 vCPUs (AMD EPYC).", "The learned potential PET-OMat, screening and relaxations of candidate slabs, 4 runs: from 96 s (at most 96 atoms, 1 face) to 17 min (at most 200 atoms, 9 faces) on 16 vCPUs, summing to 30 min.", "r²SCAN+U relaxation in a fixed cell, 6 runs (spin-polarised, cell with vacuum): from 73 s (80 atoms, 6 k-points, 7 steps) to 5.2 min (120 atoms, 6 k-points, 5 steps) on 16 vCPUs, summing to 18 min.", "r²SCAN+U single point, 12 runs (spin-polarised): from 18 s (40 atoms, 36 k-points) to 1.8 min (120 atoms, 9 k-points, cell with vacuum) on 16 vCPUs, summing to 11 min.", "r²SCAN+U single point with band energies, 3 runs (120 atoms, spin-polarised, cell with vacuum): from 5.1 min (9 k-points, bands at 12 k-points) to 7.2 min (12 k-points, bands at 22 k-points) on 16 vCPUs (Intel Xeon), summing to 18 min.", "r²SCAN+U single point with band energies, 2 runs (40 atoms, bands at 1 k-point, spin-polarised): 31 s (12 k-points) and 31 s (16 k-points) on 4 vCPUs (AMD EPYC).", "HSE06 single point with band energies (40 atoms, 12 k-points, bands at 2 k-points, spin-polarised): 2.4 min on 16 vCPUs (Intel Xeon).", "HSE06 single point, 3 runs (80 atoms, spin-polarised, cell with vacuum): from 3.2 min (3 k-points) to 6.0 min (4 k-points) on 16 vCPUs, summing to 15 min.", "Together these used 25 vCPU-hours.", "These runs were for 3 cuts of its faces together."]}}